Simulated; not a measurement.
{"formula": "Sc4SbTe4", "space_group": "C2/m", "property": "electric field gradients and quadrupole couplings", "method": {"name": "r²SCAN+rVV10", "program": "dft", "known_error": "In our tests on 74 crystals, 83 quadrupole couplings of various elements lay typically 10% from the measured ones, and within 25% four times in five, though small ones can be far off."}, "notes": ["The gradients are for atoms at rest. Vzz is the tensor's principal value of largest size. A coupling is the size of eQVzz/h, for the isotope's tabulated quadrupole moment Q (Stone, IAEA, INDC(NDS)-0833, 2021). A site's number counts its element's sites in the structure's order.", "Spin–orbit coupling is left out, which can move the gradients at and beside Sb and Te. In our tests it moved some heavy elements' by next to nothing, and Bi's in Bi₂Se₃ by over half."], "caution": "Some of these results are doubtful; see the notes after them.", "values": {"sites": {"Sc1": {"Vzz_1e21_V_per_m2": -0.51, "asymmetry": 0.12, "isotope": "45Sc", "quadrupole_coupling_size_MHz": 2.71, "highest_NQR_line_MHz": 0.58}, "Sc2": {"Vzz_1e21_V_per_m2": -0.46, "asymmetry": 0.19, "isotope": "45Sc", "quadrupole_coupling_size_MHz": 2.47, "highest_NQR_line_MHz": 0.528}, "Sb": {"Vzz_1e21_V_per_m2": 0.11, "asymmetry": 0.22, "Vzz_axis": "at 77° to its shortest bond (to Sc)", "isotope": "121Sb", "quadrupole_coupling_size_MHz": 1.49, "highest_NQR_line_MHz": 0.441}, "Te1": {"Vzz_1e21_V_per_m2": -5.89, "asymmetry": 0.09}, "Te2": {"Vzz_1e21_V_per_m2": 3.26, "asymmetry": 0.09}}}, "structure": {"cell": {"a": 13.722, "b": 4.116, "c": 10.125, "beta": 120}, "sites": [["Sc", "4i", 0.1982, 0, 0.3042], ["Sc", "4i", 0.4022, 0, 0.0987], ["Sb", "2a", 0, 0, 0], ["Te", "4i", 0.1978, 0, 0.7967], ["Te", "4i", 0.4015, 0, 0.5982]], "relaxed_in": "r²SCAN+rVV10", "starting_structure": "a calculated one from the Alexandria database"}, "ground_state": {"method": "r²SCAN+rVV10", "program": "dft", "energy_above_hull_meV_per_atom": 6, "magnetic_order": "none"}, "notes_on_the_results": {"notes": ["At Sb, a coarser mesh of k-points changes the gradient by 27%.", "By Löwdin's projections, Sb's p orbital along the axis of Vzz holds 1.39 electrons, and the two across it 1.38 each on average. These counts move charge from anions to cations, so they compare only between sites with like neighbours, and to about 0.03 electron. In our tests an imbalance of under 0.2 electron followed the gradient poorly.", "At Sc1, Sc2, Te1 and Te2, a coarser mesh of k-points may change the gradient by up to a quarter, or by 0.04 × 10²¹ V/m² where it is small."]}, "run_times": {"this_property": ["r²SCAN+rVV10 single point with electric field gradients, 2 runs (9 atoms): 22 s (800 k-points) and 36 s (1,701 k-points) on 16 vCPUs (AMD EPYC).", "r²SCAN+rVV10 single point (9 atoms, 400 k-points): 18 s on 16 vCPUs (AMD EPYC).", "Together these used 20 vCPU-minutes."]}}